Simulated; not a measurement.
{"formula": "Mg5AgIn6", "space_group": "Immm", "property": "plasma frequency and Fermi velocity", "method": {"name": "r²SCAN", "program": "The DFT code and BoltzTraP2 26.3.1", "known_error": "In our tests on 28 metals, its plasma frequencies missed the measured ones by 13% in the median and were mostly too high, most of all in the magnets Fe and FeSn, at 1.7 and 2.6 times the measured."}, "notes": ["BoltzTraP2 interpolated the bands from 6581 irreducible k-points. The sums over the Fermi surface are at 300 K, without spin–orbit coupling. The plasma frequency is Drude's, unscreened. All electrons are taken to have one mean free path λ, which isn't calculated. Correlations that make electrons heavier are left out."], "structure": {"cell": {"a": 4.497, "b": 8.801, "c": 13.484}, "sites": [["Mg", "2a", 0, 0, 0], ["Mg", "4i", 0, 0, 0.3439], ["Mg", "4j", 0.5, 0, 0.1693], ["Ag", "2d", 0.5, 0, 0.5], ["In", "4h", 0, 0.2545, 0.5], ["In", "8l", 0, 0.2492, 0.1659]], "relaxed_in": "r²SCAN", "starting_structure": "a calculated one from the Alexandria database"}, "values": {"plasma_frequency_eV": 8.11, "rms_fermi_velocity_1e5_m_per_s": 12.7, "resistivity_times_mean_free_path_1e-16_ohm_m2": 9.98, "lowest_plasma_frequency_eV": 7.76, "highest_plasma_frequency_eV": 8.5, "resistivity_times_mean_free_path_along_best_axis_1e-16_ohm_m2": 9.25, "resistivity_times_mean_free_path_along_worst_axis_1e-16_ohm_m2": 10.8}, "ground_state": {"method": "r²SCAN", "program": "dft", "energy_above_hull_meV_per_atom": 20, "magnetic_order": "none"}, "notes_on_the_results": {"notes": ["The plasma frequency is 8.50 eV along a, 8.06 along c and 7.76 along b, with a root mean square of 8.11. On their own k-mesh, these sums have 0.35 states per eV and atom at the Fermi level.", "The resistivity times λ is 9.25 × 10⁻¹⁶ Ω m² along a, 10.0 along c and 10.8 along b, with a harmonic mean of 9.98."]}, "run_times": {"this_property": ["r²SCAN single point with band energies, 15 runs (12 atoms, 189 k-points): from 10 s (bands at 60 k-points) to 60 s (bands at 1,645 k-points) on 16 vCPUs (AMD EPYC), summing to 8.8 min.", "BoltzTraP2, band interpolation and Boltzmann transport, 5 runs (12 atoms, 9 bands): from 13 s (135 irreducible k-points) to 31 s (2,349 irreducible k-points) on 4 vCPUs (AMD EPYC), summing to 87 s.", "BoltzTraP2, band interpolation and Boltzmann transport (12 atoms, 9 bands, 6,581 irreducible k-points): 2.4 min on 32 vCPUs (Intel Xeon).", "Together these used 3.7 vCPU-hours."]}}